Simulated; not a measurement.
{"formula": "RhPt2Ga8", "space_group": "C2/m", "property": "relaxed structure and formation energy", "method": {"name": "r²SCAN", "program": "our DFT code", "known_error": "On alloys and other crystals with few anions or none in our tests, it missed measured formation enthalpies by 0.05 eV per atom and volumes by 1.5% on average. Its competing phases and elements may have used any of our builds. Put on one zero, their energies agreed within 0.13 meV per atom in nine of ten, but about one magnetic run in fifty ended in another state."}, "notes": ["A learned potential took the relaxation's first steps, and DFT finished it. No distortion of lower symmetry was looked for, except any that an order of spins or orbitals brings, so the crystal may be unstable against one.", "The values with spin–orbit coupling rest on a further run, with no atom moved. All the others leave it out. In our tests on six compounds, our DFT code and VASP differed by 0.01 eV per atom on average in the coupling's effect on the formation energy.", "The hull is built from a list of measured and predicted phases of these elements, in the same method. Most of those were relaxed by a learned potential and then loosely by DFT, which in a few left the potential's cell as it was.", "In our tests the cohesive energies of 22 transition metals missed by 0.4 eV per atom on average, and a compound carries its elements' errors in proportion.", "The states at the Fermi level are averaged over about 0.1 eV.", "A label such as Ga1 counts that element's sites, in the structure's order.", "The formation energy is relative to fcc Rh, fcc Pt and α-Ga.", "Our list of phases has no other structure of this formula, so none was compared."], "values": {"formation_energy_eV_per_atom": -0.425, "energy_above_hull_meV_per_atom": 87, "cohesive_energy_eV_per_atom": 4.02, "band_gap_eV": 0.0, "states_at_fermi_level_per_eV_per_atom": 0.31, "unenhanced_sommerfeld_coefficient_mJ_per_K2_per_mol_of_atoms": 0.72, "density_g_per_cm3": 9.7, "volume_Å3_per_atom": 16.36, "magnetic_order": "none", "formation_energy_with_spin_orbit_eV_per_atom": -0.415, "band_gap_with_spin_orbit_eV": 0.0, "states_at_fermi_level_with_spin_orbit_per_eV_per_atom": 0.31, "dimensions_of_bonding": 3, "is_polar": false, "nearest_neighbours_Å": {"Rh–Ga": 2.49, "Pt–Ga": 2.54}, "neighbours": {"Rh": "8 Ga (2 at 2.49, 4 at 2.53 and 2 at 2.74 Å) and 2 Rh at 3.17 Å", "Pt": "8 Ga at 2.54 to 2.67 Å", "Ga1": "1 Rh at 2.49 Å, 2 Pt at 2.54 Å and 9 Ga at 2.64 to 3.20 Å", "Ga2": "2 Pt at 2.61 Å, 8 Ga (5 at 2.64 to 2.80 and 3 at 3.17 to 3.29 Å) and 1 Rh at 2.74 Å", "Ga3": "3 Pt (2 at 2.60 and 1 at 2.67 Å) and 9 Ga at 2.77 to 3.29 Å", "Ga4": "2 Rh at 2.53 Å, 9 Ga at 2.58 to 3.20 Å and 1 Pt at 2.66 Å [distorted anticuboctahedron]"}, "shortest_distances_of_other_pairs_Å": {"Pt–Pt": 3.17}, "lowest_mixture_of_other_formulas": [{"formula": "PtGa2", "space_group": "Fm-3m", "share_of_atoms": 0.545, "formation_energy_eV_per_atom": -0.63, "structure_is_from": "the Materials Project"}, {"formula": "Rh4Ga21", "space_group": "Cmce", "share_of_atoms": 0.253, "formation_energy_eV_per_atom": -0.308, "structure_is_from": "the Materials Project"}, {"formula": "RhGa3", "space_group": "Cmcm", "share_of_atoms": 0.202, "formation_energy_eV_per_atom": -0.449}], "energy_above_that_mixture_meV_per_atom": 87}, "structure": {"cell": {"a": 19.13, "b": 3.174, "c": 6.079, "beta": 102.77}, "sites": [["Rh", "2a", 0, 0, 0], ["Pt", "4i", 0.3352, 0, 0.3513], ["Ga", "4i", 0.0975, 0, 0.3481], ["Ga", "4i", 0.1405, 0, 0.9639], ["Ga", "4i", 0.2752, 0, 0.7085], ["Ga", "4i", 0.4688, 0, 0.2889]], "relaxed_in": "r²SCAN", "before_relaxation": {"source": "a calculated one from the Alexandria database", "space_group": "C2/m", "cell": {"a": 19.22, "b": 3.275, "c": 6.101, "beta": 103.13}, "sites": [["Rh", "2a", 0, 0, 0], ["Pt", "4i", 0.3345, 0, 0.3475], ["Ga", "4i", 0.0973, 0, 0.3544], ["Ga", "4i", 0.1417, 0, 0.965], ["Ga", "4i", 0.2746, 0, 0.7072], ["Ga", "4i", 0.4683, 0, 0.2856]]}}, "notes_on_the_results": {"notes": ["No lower state came from starting with parallel or opposed spins."]}, "run_times": {"relaxation_and_ground_state": ["The learned potential PET-MAD, first guess at the structure, which DFT may not use (11 atoms): 15 s on 4 vCPUs (AMD EPYC).", "Our DFT code, r²SCAN single point, 4 runs (11 atoms): from 11 s (192 k-points, light settings) to 16 s (60 k-points, spin-polarised) on 4 vCPUs (AMD EPYC), summing to 54 s.", "Our DFT code, r²SCAN single point, 7 runs: from 11 s (11 atoms, 192 k-points, spin-polarised, light settings) to 28 s (22 atoms, 96 k-points, spin-polarised, light settings) on 16 vCPUs (AMD EPYC), summing to 2.2 min.", "Our DFT code, r²SCAN relaxation, 2 runs (11 atoms, 6 steps): 14 s (225 k-points) and 24 s (480 k-points) on 16 vCPUs (AMD EPYC).", "Our DFT code, r²SCAN single point with band energies (11 atoms, 288 k-points, bands at 398 k-points): 15 s on 16 vCPUs (AMD EPYC).", "Our DFT code, r²SCAN single point with density of states (11 atoms, 135 k-points, 1,080-point k-mesh for the density of states): 12 s on 16 vCPUs (AMD EPYC).", "Our DFT code, r²SCAN+SOC single point with density of states (11 atoms, 135 k-points, 1,080-point k-mesh for the density of states): 47 s on 16 vCPUs (AMD EPYC).", "Together these used 70 vCPU-minutes."]}}